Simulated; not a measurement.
{"formula": "Y2O2S", "space_group": "P-3m1", "property": "point defect", "of": {"defect": "Y vacancy"}, "method": {"name": "r²SCAN supercell at one k-point, searched from several starting structures in PBEsol, corrected for its size, and set against HSE06's band edges", "program": "VASP 6.6.1, with our DFT code for the band edges and the permittivity, and pydefect 0.10.1 for the correction"}, "notes": ["Charges from +3 to −3 were calculated, in a supercell of 60 atoms whose images lie 10.1 Å apart. There, at one mean-value k-point, away from Γ, VASP relaxed 36 defect structures with PBEsol, and then, with r²SCAN, the best at each charge that the defect held. A relaxation stops, often at its first step in the second functional, once it is predicted to gain under 4 meV more in the first or 8 meV in the second, and that gain is counted. One that runs out of steps may have up to 50 meV left. The size correction (after Kumagai and Oba) uses a static permittivity of 13.1 to 13.6 by axis.", "At a charge of −1 or above, the vacancy's holes can bond the anions around it in many ways. So further starting structures brought those anions together, or moved one towards the empty site. The most promising new structures, if any, were also relaxed in r²SCAN, and count where it finds them clearly lower. A still lower one isn't ruled out.", "The remaining notes are on the crystal's structure and ground state.", "The gap in r²SCAN is typically 20 to 30% too narrow, by our tests."], "caution": "Some of these results are doubtful; see the notes after them.", "structure": {"cell": {"a": 3.792, "c": 6.6}, "sites": [["Y", "2d", "1/3", "2/3", 0.2831], ["O", "2d", "1/3", "2/3", 0.6292], ["S", "1a", 0, 0, 0]], "relaxed_in": "r²SCAN", "starting_structure": "a calculated one from the Materials Project"}, "values": {"host_band_gap_eV": 4.14, "stable_charges": [3, 1, -3], "further_charges_may_be_stable": true, "transition_levels": [{"charges": "+3/+1", "above_valence_band_eV": 1.09, "below_conduction_band_eV": 3.04}, {"charges": "+1/-3", "above_valence_band_eV": 1.27, "below_conduction_band_eV": 2.87}], "formation_energy_with_fermi_level_at_valence_band_top_eV": {"+3": 1.35, "+2": 3.31, "+1": 3.54, "0": 5.43, "-1": 6.49, "-3": 8.63}, "formation_energy_with_fermi_level_in_mid_gap_eV": 2.42, "growth_for_these_energies": {"favours_the_defect": "most", "chemical_potentials_from_elements_at_0_K_eV": {"Y": -6.54}, "in_equilibrium_with": ["elemental S", "solid Y₂O₂(SO₄) (structure by analogy)"]}, "opposite_growth": {"chemical_potentials_from_elements_at_0_K_eV": {"Y": 0.0}, "in_equilibrium_with": ["elemental Y"], "adds_to_formation_energy_eV": 6.54}}, "ground_state": {"method": "r²SCAN", "program": "our DFT code", "energy_above_hull_meV_per_atom": 0, "magnetic_order": "none"}, "notes_on_the_results": {"notes": ["Aligned by the mean electrostatic potential, HSE06's valence-band top lies 0.45 eV below r²SCAN's, and its conduction-band bottom 0.27 eV above r²SCAN's, whose gap is 3.42 eV with the supercell's settings. Unless it is said below, a deep level stays put while those edges move, so its depth changes by that edge's shift.", "The level (+3/+1) takes more than one electron at once (negative U), and there the charge +2 lies 0.86 eV higher. The level (+1/−3) takes more than one electron at once (negative U), and there the charge 0 lies 0.62 eV higher, −1 lies 0.40 eV higher and −2 lies 0.05 eV higher with its hole self-trapped (and its self-interaction taken out).", "At a charge of −3, its 4 nearest O (at first 2.27 Å away) move by 0.1 to 0.3 Å outwards. At a charge of +1, one S atom nearby moves 2.2 Å towards the site, and then has 1 O at 1.67 Å and 1 S at 2.09 Å. At a charge of +3, one S atom nearby moves 3.4 Å, into the empty site, and then has 3 O at 1.56 to 1.60 Å.", "At a charge of −1 it or the atoms near it can rearrange, but the best such structure that was found misses being stable by 0.40 eV where it comes nearest: its 4 nearest O (at first 2.27 Å away) move by 0.2 to 0.4 Å outwards, and two S have formed a bond of 2.13 Å.", "The following capture's numbers are only for information, and aren't settled, since one of its two states is never stable. At a charge of −2 the defect can capture an electron from the conduction-band bottom, which frees 2.92 eV. The atoms then move, by 2.1 amu^½ Å in mass-weighted distance, and give 0.66 eV to phonons, so the emission peaks at 2.26 eV. Of that relaxation, 0.29 eV is the correction for the cell's size, mostly for the ions' polarisation beyond it. The motion and its forces are only those within the cell. By the forces that set off that motion, the phonons' mean energy is 38 meV, and so the Huang–Rhys factor is 17. That makes the band 0.37 eV wide at half its height in the cold, and 0.47 eV at 300 K. The two states' parabolas cross 1.9 eV up, which is the classical barrier to capture without light. Any error in HSE06's gap passes into these energies. This capture is at the level (−2/−3), 1.22 eV above the valence-band top and 2.92 eV below the conduction-band bottom. That isn't among the levels above, since the state at a charge of −2 misses being stable by 0.05 eV where it comes nearest. In that state the hole traps itself. 57% of its orbital is on one S, with 7% on one Y and 6% on another S nearby. The first S's 5 bonds to Y, of 2.80 to 2.86 Å, lengthen by between 0.05 and 0.21 Å.", "With the Fermi level at the valence-band top, the formation energy is 7.41 eV at a charge of −2. By these runs that charge is never stable.", "O₂ is taken as no richer than at 1000 K and 1 bar, and all else is at 0 K. With the Fermi level less than 1.26 eV below the conduction-band bottom its energy is below zero, so it would form until it had pushed the Fermi level back.", "The size correction reaches 1.9 eV, so the energy at a charge of −3 is less sure. At a charge of +3 it has in effect become S on Y's site beside a vacancy of S. No barrier to that change was calculated, so a plain vacancy may persist, with other levels. Only the nearest neighbours are listed, so longer bonds may be left out. HSE06 often makes so wide a gap too narrow, by a few tenths of an eV or, in the widest, by over 2 eV, so levels may lie further from one edge or both than is given, and one just inside the true gap may be missed. The edges' error also passes into the formation energies of charged states, and of those with a shallow or localised carrier."], "on_the_method": {"known_error": "This sort of defect wasn't checked systematically, but donors' levels deeper than 0.1 eV were 0.4 eV from measured ones on average, and anion vacancies' 0.6 eV; formation energies were 0.5 eV off for Schottky and Frenkel pairs, nearly all in halides, and a like calculation of neutral oxygen vacancies was 0.8 eV off."}}, "run_times": {"this_property": ["Our DFT code, r²SCAN single point (5 atoms, 144 k-points): 5 s on 4 vCPUs (Intel Xeon).", "Our DFT code, HSE06 single point with band energies (5 atoms, 75 k-points, bands at 3 k-points): 10 s on 16 vCPUs (AMD EPYC).", "Our DFT code, r²SCAN single point with band energies (5 atoms, 288 k-points, bands at 4 k-points): 6 s on 4 vCPUs (AMD EPYC).", "Our DFT code, r²SCAN DFPT Γ-point phonons, permittivity and Born charges with their ground state (5 atoms, 144 k-points, further k-points of its own for the field's response): 19 s on 4 vCPUs (AMD EPYC).", "pydefect, finite-size charge corrections, 48 runs: 2 to 7 s each on 4 vCPUs, summing to 2.0 min.", "Its runs, timed or not, include those on the perfect crystal, and any on an element, but not those behind its hull of competing phases."]}}